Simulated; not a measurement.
{"formula": "Pb2Bi2Se5", "space_group": "P-3m1", "property": "orbital make-up of the electronic states", "method": {"name": "r²SCAN+rVV10, with Löwdin's projections of the states", "program": "our DFT code", "known_error": "In our tests on 61 crystals, our DFT code and VASP agreed within 0.05 eV on a centre and 1 point on a share nine times in ten, but another choice of orbitals often changes a share by 10 to 60% of itself, and typically moves a centre by 0.1 eV, or by 0.3 for an early metal's d and 0.7 for a metal's p."}, "notes": ["Our DFT code projects the states on free atoms' orbitals, made orthogonal by Löwdin's method, and our own script averages over energy, so counts and shares are approximate.", "A shell's centre is the mean energy of the middle 80% of its filled states, over all its element's atoms, and its marks are the means around their 10% and 90% points. Its count includes its share of the bonds, so a formally empty shell has one too.", "Energies are from the valence-band top, and states are counted down to −17 eV. A shell may have gaps between its marks, so its centre is a mean and needn't be a level. Weight in a distant band can pull a mark far out, and the centre too.", "The shares of the highest filled and the lowest empty state are means over any states that are degenerate with them. Those within 0.3 eV can differ, since a flatter band nearby can outweigh that state.", "The rest of the states lies in shells that aren't named, such as most elements' outer s, or in no orbital, as between the atoms.", "These states are calculated without spin–orbit coupling, which would split Bi 6p, Pb 6p and Se 4p, and could mix or swap the make-up of the band edges.", "The remaining notes are on the crystal's structure and ground state.", "The ground state's two gaps alone don't show whether spin–orbit coupling has inverted the bands.", "Without spin–orbit coupling, the gap in r²SCAN+rVV10 of a compound of Pb, Bi or Po can be far wider than the real one, as it is in PbTe and Bi₂Te₃.", "With spin–orbit coupling a gap in r²SCAN+rVV10 is usually too narrow, unless the bands are inverted, so it needn't be nearer the real one than the gap without."], "structure": {"cell": {"a": 4.223, "c": 16.877}, "sites": [["Pb", "2d", "1/3", "2/3", 0.1089], ["Bi", "2c", 0, 0, 0.3298], ["Se", "1a", 0, 0, 0], ["Se", "2d", "1/3", "2/3", 0.4186], ["Se", "2d", "1/3", "2/3", 0.7833]], "relaxed_in": "r²SCAN+rVV10", "starting_structure": "a calculated one from the Materials Project"}, "values": {"filled_shells": {"Pb 6s": {"electrons_per_atom": 1.9, "centre_eV": -7.37, "lower_mark_eV": -9.6, "upper_mark_eV": -1.4}, "Pb 6p": {"electrons_per_atom": 1.6, "centre_eV": null, "lower_mark_eV": null, "upper_mark_eV": -1.5}, "Bi 6s": {"electrons_per_atom": 2.0, "centre_eV": -10.48, "lower_mark_eV": -13.7, "upper_mark_eV": -4.1}, "Bi 6p": {"electrons_per_atom": 2.3, "centre_eV": null, "lower_mark_eV": null, "upper_mark_eV": -1.9}, "Se 4p": {"electrons_per_atom": 4.5, "centre_eV": -2.39, "lower_mark_eV": -5.2, "upper_mark_eV": -0.8}}, "shares_within_0.3_eV_of_the_valence_band_top_percent": {"Se 4p": 76, "Pb 6s": 9, "Bi 6s": 6, "Bi 6p": 3, "Pb 6p": 2, "the rest": 3}, "shares_within_0.3_eV_of_the_conduction_band_bottom_percent": {"Bi 6p": 43, "Pb 6p": 26, "Se 4p": 11, "the rest": 19}, "shares_of_the_highest_filled_state_percent": {"Se 4p": 80, "Bi 6s": 9, "Pb 6s": 6, "Bi 6p": 1, "Pb 6p": 1, "the rest": 3}, "shares_of_the_lowest_empty_state_percent": {"Bi 6p": 42, "Pb 6p": 31, "Se 4p": 4, "the rest": 23}}, "ground_state": {"method": "r²SCAN+rVV10", "program": "our DFT code", "energy_above_hull_meV_per_atom": 3, "magnetic_order": "none"}, "notes_on_the_results": {"notes": ["Part of Pb 6p lies far down, among the s bands, which pull its lower mark down to −12.7 eV, and can pull its centre too, which comes out at −4.01 eV, so neither is given as a value.", "Part of Bi 6p lies far down, among the s bands, which pull its lower mark down to −10.6 eV, and can pull its centre too, which comes out at −3.90 eV, so neither is given as a value."]}, "run_times": {"this_property": ["Our DFT code, r²SCAN+rVV10 single point with density of states (9 atoms, 192 k-points, 900-point k-mesh for the density of states): 18 s on 16 vCPUs (AMD EPYC)."]}}